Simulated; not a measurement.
{"formula": "Li3Mg2SbO6", "space_group": "C2/m", "property": "refractive index and optical absorption", "method": {"name": "r²SCAN by independent particles, moved to HSE06's gap, without excitons, local fields, phonons or spin–orbit coupling", "program": "dft", "known_error": "In our tests on 54 crystals with direct gaps over 1.2 eV, it missed the refractive index measured below the gap by 3% on average, while Abbe numbers were about a quarter too high, and absorption near the edge was often only half the measured."}, "notes": ["If p, d or f levels of Sb form a band edge, spin–orbit coupling mixes them, which can shrink the spread between polarisations.", "The remaining notes are on the crystal's structure and ground state.", "The gap in r²SCAN is typically 20 to 30% too narrow, by our tests."], "caution": "The crystal's structure or ground state is in some doubt; see the notes after the results.", "values": {"refractive_index_at_long_wavelengths": 1.75, "electronic_permittivity": 3.05, "refractive_index_at_589_nm": 1.77, "refractive_index_at_589_nm_by_polarisation": {"perpendicular to the ab plane": 1.75, "along b": 1.77, "along a": 1.78}, "birefringence_at_long_wavelengths": 0.026, "birefringence_at_589_nm": 0.027, "abbe_number": 54, "onset_of_direct_absorption_at_1_per_μm_eV": 5.85, "onset_above_band_gap_eV": 0.15, "onset_of_direct_absorption_at_10_per_μm_eV": 6.2, "direct_absorption_at_589_nm_per_μm": 0, "efficiency_of_an_ideal_solar_cell_0.5_μm_thick_by_direct_absorption_percent": 0.0}, "structure": {"cell": {"a": 5.198, "b": 8.989, "c": 5.164, "beta": 109.77}, "sites": [["Li", "2a", 0, 0, 0], ["Li", "4g", 0, 0.3321, 0], ["Mg", "4h", 0, 0.1666, 0.5], ["Sb", "2d", 0, 0.5, 0.5], ["O", "4i", 0.2575, 0, 0.7265], ["O", "8j", 0.236, 0.3405, 0.7302]], "relaxed_in": "r²SCAN", "starting_structure": "a calculated one, made by putting other elements into a structure from the Materials Project or the Crystallography Open Database and relaxing it with the learned potential PET-OMat"}, "ground_state": {"method": "r²SCAN", "program": "dft", "energy_above_hull_meV_per_atom": 9, "magnetic_order": "none"}, "notes_on_the_results": {"notes": ["Every transition is moved up by 1.04 eV, which makes the least direct gap 5.83 eV, as in HSE06. The band gap in HSE06 is 5.70 eV, and without phonons nothing is absorbed between the two.", "The transition across r²SCAN's least direct gap, at Γ, is allowed: its Kane energy 2|p|²/m is 1.99 eV, as a mean over polarisations.", "Some polarisation reaches 1 per μm at 5.83 eV, and at 5.98 eV all of them do, a spread of 0.15 eV. The first polarisation lies nearly perpendicular to the ab plane and the last along b, 90° apart.", "Up to 13 eV, the mean ε₂, smoothed by 0.1 eV, has peaks of 1.9 at 7.2 eV, 1.3 at 8.4 eV and 5.7 at 10.8 eV.", "The onsets share the error of HSE06's gap. In our tests on crystals other than halides to which it gave 4 to 6 eV, HSE06 missed 14 measured band gaps by 0.4 eV on average, nearly always too narrow, and 28 edges of absorption by as much, either way.", "The remaining notes are on the crystal's structure and ground state.", "The crystal lies 9 meV per atom above another structure of this formula, one from our own calculations in space group C2."]}, "run_times": {"this_property": ["HSE06 single point with band energies (12 atoms, 60 k-points, bands at 5 k-points): 12 s on 16 vCPUs (AMD EPYC).", "r²SCAN single point with independent-particle optics (12 atoms, 160 k-points, 80-point k-mesh for the optics, 69 bands, k·p interpolation between the k-points): 47 s on 4 vCPUs (Intel Xeon).", "r²SCAN single point with independent-particle optics (12 atoms, 160 k-points, 1 k-point for the optics, 20 empty bands): 16 s on 4 vCPUs (Intel Xeon).", "Together these used 7.4 vCPU-minutes."]}}